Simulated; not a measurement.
{"formula": "CsRbPdF6", "space_group": "P3m1", "property": "relaxed structure and formation energy", "method": {"name": "r²SCAN", "program": "dft", "known_error": "On oxides and halides in our tests, it missed measured formation enthalpies by 0.07 eV per atom and volumes by 1% on average. Its competing phases and elements may have used any of our builds. Put on one zero, their energies agreed within 0.13 meV per atom in nine of ten, but about one magnetic run in fifty ended in another state."}, "notes": ["A learned potential took the relaxation's first steps, and DFT finished it. No distortion of lower symmetry was looked for, except any that an order of spins or orbitals brings, so the crystal may be unstable against one.", "The hull is built from a list of measured and predicted phases of these elements, in the same method. Most of those were relaxed by a learned potential and then loosely by DFT, which in a few left the potential's cell as it was.", "In our tests the cohesive energies of 22 transition metals missed by 0.4 eV per atom on average, and a compound carries its elements' errors in proportion.", "A label such as F1 counts that element's sites, in the structure's order.", "The formation energy is relative to bcc Cs, bcc Rb, fcc Pd (ferromagnetic in r²SCAN, unlike the real metal; the moments lower that metal by about 10 meV per Pd atom) and F₂ molecules.", "Our list of phases has no other structure of this formula, so none was compared.", "In our tests on compounds of Rh, Ir, Pd, Pt or Au with oxygen or a halogen, the gap in r²SCAN was typically 30 to 50% narrower than HSE06's, which may itself be too wide."], "structure": {"cell": {"a": 6.061, "c": 4.941}, "sites": [["Cs", "1a", 0, 0, 0], ["Rb", "1b", "1/3", "2/3", 0.4221], ["Pd", "1c", "2/3", "1/3", 0.6981], ["F", "3d", 0.5132, 0.4868, 0.9112], ["F", "3d", 0.8185, 0.1815, 0.4817]], "relaxed_in": "r²SCAN", "before_relaxation": {"source": "a calculated one from the Alexandria database", "space_group": "P3m1", "cell": {"a": 6.175, "c": 5.115}, "sites": [["Cs", "1a", 0, 0, 0], ["Rb", "1b", "1/3", "2/3", 0.4355], ["Pd", "1c", "2/3", "1/3", 0.6922], ["F", "3d", 0.5134, 0.4866, 0.9026], ["F", "3d", 0.8188, 0.1812, 0.4797]]}}, "values": {"formation_energy_eV_per_atom": -2.341, "energy_above_hull_meV_per_atom": 8, "cohesive_energy_eV_per_atom": 3.54, "band_gap_eV": 2.75, "gap_is_direct": false, "least_direct_gap_eV": 2.78, "density_g_per_cm3": 4.63, "volume_Å3_per_atom": 17.47, "magnetic_order": "none", "dimensions_of_bonding": 3, "is_polar": true, "nearest_neighbours_Å": {"Pd–F": 1.92, "Cs–F": 3.05, "Rb–F": 3.05}, "neighbours": {"Cs": "12 F (3 at 3.05, 6 at 3.07 and 3 at 3.19 Å) [CsF₁₂ anticuboctahedron]", "Rb": "12 F (6 at 3.05, 3 at 3.07 and 3 at 3.15 Å) [RbF₁₂ anticuboctahedron]", "Pd": "6 F (3 at 1.92 and 3 at 1.93 Å) [PdF₆ octahedron]", "F1": "1 Pd at 1.93 Å, 2 Cs at 3.07 Å and 2 Rb at 3.07 and 3.15 Å", "F2": "1 Pd at 1.92 Å, 2 Cs at 3.05 and 3.19 Å and 2 Rb at 3.05 Å"}, "shortest_distances_of_other_pairs_Å": {"Rb–Pd": 3.76, "Cs–Pd": 3.8}, "lowest_mixture_of_other_formulas": [{"formula": "Cs2PdF6", "space_group": "Fm-3m", "share_of_atoms": 0.5, "formation_energy_eV_per_atom": -2.358, "structure_is_from": "the Materials Project"}, {"formula": "Rb2PdF6", "space_group": "Fm-3m", "share_of_atoms": 0.5, "formation_energy_eV_per_atom": -2.34, "structure_is_from": "the Materials Project"}], "energy_above_that_mixture_meV_per_atom": 8}, "notes_on_the_results": {"notes": ["No moments survive from a start with parallel spins.", "The band gap is indirect, from H to M. The least direct gap lies at M."]}, "run_times": {"relaxation_and_ground_state": ["The learned potential PET-MAD, first guess at the structure, which DFT may not use (9 atoms): 16 s on 4 vCPUs (AMD EPYC).", "r²SCAN single point, 2 runs (9 atoms): 8 s (80 k-points, spin-polarised) and 9 s (252 k-points) on 4 vCPUs.", "r²SCAN relaxation (9 atoms, 80 k-points, 6 steps): 13 s on 4 vCPUs (Intel Xeon).", "r²SCAN single point with band energies, 2 runs (9 atoms, 80 k-points): 7 s (bands at 32 k-points) and 14 s (bands at 69 k-points) on 4 vCPUs.", "Together these used 4.5 vCPU-minutes."]}}